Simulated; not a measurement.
{"property": "charge levels of a point defect", "host": "germanium", "formula": "Ge", "space_group": "Fd-3m", "defect": "S on a site of Ge", "symbol": "S_Ge", "method": "The defects' values and the gaps are calculated by DFT, and not measured. The main ones are the hybrid HSE06's, with r²SCAN's beside them where those were obtained. The program is the DFT code, a plane-wave PAW code, at 420 eV, with one mean-value k-point in each supercell. In every functional the cell is held at r²SCAN's lattice, and the host's sites and the distances between them are r²SCAN's. At each charge r²SCAN relaxed many starts in the small cell (sites, bonds made or broken, spins and random moves), and the best of those in the main cell. HSE06 then relaxed the best few at the charges that might be stable, with further starts where a carrier might settle on one atom. In the main cell the lowest states' energies add r²SCAN's change from that k-point to a 2×2×2 mesh. Charged cells have Kumagai and Oba's correction (Phys. Rev. B 89, 195205), by our own code, with the static permittivity. Band edges are the perfect crystal's in the same functional, a hybrid's from a coarse mesh plus r²SCAN's change to a fine one, and they aren't shifted to the measured gap. As a check of the size, r²SCAN's lowest structures were relaxed again in the large cell. There is no spin–orbit coupling, dispersion term or vibrational energy. Each run's spin is collinear and fixed. Open shells with no net spin were tried only on dangling bonds in a covalent crystal, or where some moments had turned over by themselves. Holes on separate anions were mostly tried only with parallel spins, so their net spin is undecided.", "known_error": "Against 60 measured levels of pairs, most of them in Si and none a deep one in an oxide, this method's HSE06 missed by 0.09 eV on average and by at most 0.42, so close levels or spins may be in the wrong order, and 14 of the 60 came out metastable or at or beyond a band's edge. Against 18 measured binding energies HSE06 missed by 0.21 eV on average and by at most 0.74, nearly always binding too strongly. Other functionals' values weren't checked against measurements. Levels in wide-gap oxides and nitrides are probably less sure, since they move with the share of exact exchange. The large cell moved about 95% of r²SCAN's levels and bindings by 0.09 eV or less, though it tends to move a layered host's further. Searching 61 defects again, with three times the random moves, found a lower state in HSE06 for 5 of them, by 0.2 to 0.5 eV, and at 7 of 183 stable charges.", "definitions": "Each charge has the lowest sites, shape and spin that were found for it, so a level may join states on unlike sites. Levels are thermodynamic. Stable charges, structures and unlabelled values are HSE06's. A level at or just beyond an edge is of a localised state, and may lie inside the real gap, above all where HSE06's is too narrow. Another functional's values are for the same charges, from its own valence band, and may lie outside its own gap. They're left out where no such state was obtained in it, or its lowest isn't counted. A state isn't counted if a carrier has over 30% of its weight spread on the far half of the atoms, so shallow, hydrogen-like levels are missing, and such a donor or acceptor shows as charged across the gap. Nor is one in which the host breaks down at an extreme charge, by joining its anions with more holes than the parts bring or by further atoms leaving their sites, though most that have a milder charge's shape do count, as do most pairs with v_O at +2. Such states weren't searched in full. A state's energy is its cell's less the perfect cell's, with its electrons exchanged at the valence band's top and no reservoir for its atoms. Its nearest atoms are in Å from its middle. An atom's moment is the spin in its share of the cell, which can be a neighbour's dangling bond's. A small v is a vacancy.", "notes_with_values_in_HSE06_unless_they_name_another_method": [], "band_gap_eV": {"HSE06": 0.75, "r2SCAN": 0.35}, "stable_charges_in_HSE06": [2, 1, 0], "charge_transition_levels": [{"transition": "(+2/+1)", "above_valence_band_eV": {"HSE06": 0.29, "r2SCAN": 0.04, "r2SCAN_in_the_large_cell": 0.1}, "below_conduction_band_in_HSE06_eV": 0.46}, {"transition": "(+1/0)", "above_valence_band_eV": {"HSE06": 0.45, "r2SCAN": 0.27, "r2SCAN_in_the_large_cell": 0.4}, "below_conduction_band_in_HSE06_eV": 0.3}], "states": [{"method": "HSE06, with r²SCAN's change to the finer mesh in its energy", "charge": 2, "stable_for_fermi_levels_eV": [0.0, 0.29], "net_spin_μB": 0, "structure": "One S lies on a 4-fold site of Ge, with 4 Ge at 2.51 to 2.53 Å.", "energy_eV": {"HSE06": 3394.271}, "of_which_Kumagai_Oba_correction_eV": 0.25, "nearest_atoms": ["S 0.00 0.00 0.00", "Ge -1.45 -1.45 1.45", "Ge 1.46 1.46 1.45", "Ge 1.47 -1.45 -1.47", "Ge -1.45 1.47 -1.47"]}, {"method": "HSE06, with r²SCAN's change to the finer mesh in its energy", "charge": 1, "stable_for_fermi_levels_eV": [0.29, 0.45], "net_spin_μB": 1, "structure": "One S lies on a 4-fold site of Ge, with 4 Ge at 2.48 to 2.55 Å. Its largest moments, in μB, are 0.13 on Ge, 0.13 on Ge and 0.13 on Ge.", "energy_eV": {"HSE06": 3394.563}, "of_which_Kumagai_Oba_correction_eV": 0.062, "nearest_atoms": ["S 0.00 0.00 0.00", "Ge -1.43 -1.43 1.44", "Ge -1.47 1.46 -1.46", "Ge 1.47 -1.47 -1.46", "Ge 1.47 1.47 1.48"]}, {"method": "HSE06, with r²SCAN's change to the finer mesh in its energy", "charge": 0, "stable_for_fermi_levels_eV": [0.45, 0.75], "net_spin_μB": 0, "structure": "One S lies between the sites, with 3 Ge at 2.38 Å. A 4-fold site of Ge is empty, 1.09 Å from the S.", "energy_eV": {"HSE06": 3395.016}, "of_which_Kumagai_Oba_correction_eV": 0, "nearest_atoms": ["S 0.31 0.32 -0.32", "Ge -1.56 -1.56 1.56", "Ge -1.72 1.19 -1.19", "Ge 1.19 -1.72 -1.19", "Ge 1.19 1.19 1.73", "Ge -0.29 2.59 -2.59", "Ge 2.59 -0.29 -2.59", "Ge 2.59 2.59 0.29"], "next_state_found": {"method": "HSE06, with r²SCAN's change to the finer mesh in its energy", "higher_by_eV": {"HSE06": 0.09}, "net_spin_μB": 0, "structure": "One S lies on a 4-fold site of Ge, with 4 Ge at 2.48 to 2.55 Å."}}, {"method": "HSE06, with r²SCAN's change to the finer mesh in its energy", "charge": -1, "stable_for_fermi_levels_eV": null, "net_spin_μB": 1, "structure": "One S lies between the sites, with 3 Ge at 2.30 to 2.62 Å. A 4-fold site of Ge is empty, 1.20 Å from the S. Its largest moments, in μB, are 0.32 on Ge and 0.14 on S.", "energy_eV": {"HSE06": 3395.946}, "of_which_Kumagai_Oba_correction_eV": 0.079}, {"method": "HSE06, with r²SCAN's change to the finer mesh in its energy", "charge": -2, "stable_for_fermi_levels_eV": null, "net_spin_μB": 0, "structure": "One S lies between the sites, with 3 Ge at 2.26 to 2.83 Å. A 4-fold site of Ge is empty, 1.52 Å from the S.", "energy_eV": {"HSE06": 3396.883}, "of_which_Kumagai_Oba_correction_eV": 0.288}], "search": {"charges_tried": [-2, -1, 0, 1, 2, 3, 4], "r2SCAN_relaxations_in_the_small_cell": 316, "r2SCAN_relaxations_in_the_main_cell": 23, "HSE06_relaxations": 9}, "host_crystal": {"lattice": "relaxed in r²SCAN", "primitive_cell_Å": ["0.0000 2.8377 -2.8377", "-2.8373 -2.8377 0.0000", "0.0000 2.8377 2.8377"], "atoms_Å": ["Ge -2.1280 0.7094 -2.1283", "Ge -0.7093 2.1283 2.1283"], "static_permittivity_in_r2SCAN_xx_yy_zz": [17.6, 17.6, 17.6], "supercells": {"small": {"atoms": 64, "nearest_image_Å": 11.3}, "main": {"atoms": 216, "nearest_image_Å": 17.0, "matrix": [[3, 6, 3], [3, 0, 3], [3, 0, -3]], "k_point": [0.23, -0.23, -0.25]}, "large": {"atoms": 440, "nearest_image_Å": 23.7}}}, "run_times": ["search of many r²SCAN relaxations, four at a time, in the small cell, 7 runs (64 atoms): 514 to 1,846 s each on 16 vCPUs (AMD EPYC).", "r²SCAN relaxation, in the main cell: 79 s on 32 vCPUs (AMD EPYC).", "r²SCAN relaxation, in the main cell, 23 runs: 6 to 28 s each on one H100.", "HSE06 band edges, in the primitive cell (2 atoms): 10 s on 32 vCPUs (AMD EPYC).", "r²SCAN band edges, in the primitive cell, 2 runs (2 atoms): 6 to 20 s each on 32 vCPUs (AMD EPYC).", "HSE06 relaxation, in the main cell, 10 runs: 16 to 55 s each on one H100.", "r²SCAN single point, in the main cell on 2×2×2 k-points: 239 s on 32 vCPUs (AMD EPYC).", "r²SCAN single point, in the main cell on 2×2×2 k-points, 17 runs: 10 to 21 s each on one H100.", "r²SCAN single point, in the main cell, 8 runs: 5 to 8 s each on one H100.", "r²SCAN relaxation, in the large cell, 6 runs: 14 to 42 s each on one H100."]}